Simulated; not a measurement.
{"formula": "La2TiVS6", "space_group": "P2_1/c", "property": "magnetic ordering temperature, exchange couplings and magnons", "method": {"name": "r²SCAN fit to collinear orders' energies, with a classical Monte Carlo", "program": "The DFT code and UppASD 6.0.2", "known_error": "On insulators in our tests, it came within a quarter of the measured ordering temperature for 8 of 17, and was mostly too high."}, "notes": ["The couplings are from the energies of collinear orders, with the relaxed crystal held. 15 runs were made, in cells of up to 40 atoms. The k-meshes have 24 to 54 points.", "The magnons are from linear spin-wave theory without anisotropy.", "The Curie–Weiss temperature is much rougher than an ordering temperature, and can have the wrong sign where couplings compete.", "A coupling's neighbours are the number of such pairs that an atom of its first site has, on average.", "With the same couplings, quantum spins S would have mean-field and Curie–Weiss temperatures (S + 1)/S times as large as these classical ones.", "The remaining notes are on the crystal's structure and ground state.", "r²SCAN can choose the wrong magnetic order, or give one to a crystal that really has none."], "caution": "Some of these results are doubtful; see the notes after them.", "values": {"neel_temperature_K": 48, "mean_field_temperature_K": 64, "curie_weiss_temperature_K": -78, "model_keeps_the_order": true, "magnon_bandwidth_meV": 12, "fastest_magnon_speed_km_per_s": 8.9, "slowest_magnon_speed_km_per_s": 5.1, "mean_spins_with_what_they_induce_μB": {"V": 3.0}, "chief_couplings": [{"pair": "V–V", "distance_Å": 6.65, "neighbours": 4, "spins": "opposed", "J_meV": -2.85}, {"pair": "V–V", "distance_Å": 6.7, "neighbours": 4, "spins": "opposed", "J_meV": -1.76}, {"pair": "V–V", "distance_Å": 7.03, "neighbours": 2, "spins": "parallel", "J_meV": -0.9}]}, "structure": {"cell": {"a": 6.416, "b": 7.034, "c": 11.297, "beta": 124.05}, "sites": [["La", "4e", 0.2847, 0.0948, 0.7507], ["Ti", "2a", 0, 0, 0], ["V", "2d", 0.5, 0, 0.5], ["S", "4e", 0.1471, 0.0169, 0.2482], ["S", "4e", 0.2302, 0.6957, 0.0494], ["S", "4e", 0.3631, 0.1885, 0.0488]], "relaxed_in": "r²SCAN", "starting_structure": "a calculated one from the Alexandria database"}, "ground_state": {"method": "r²SCAN", "program": "dft", "energy_above_hull_meV_per_atom": 0, "magnetic_order": "antiferromagnetic"}, "notes_on_the_results": {"notes": ["They are fitted to E = −Σ J e·e over pairs of unit vectors, so a positive J favours parallel spins. There are 5 couplings, out to 9.4 Å, which take in those of longer bonds. Of the couplings, 2 are too small to tell from none, and taken as none. The fit misses the energies by 0.82 meV per spin, where those energies span 19 meV per spin. So large a misfit could hide weak couplings that matter, so the results are rough.", "All of one atom's couplings add up to: V +16.6 meV. In such a sum each counts as positive where it favours this order. In the model, parallel spins lie 18 meV per spin above this order, with the structure held.", "In the model this order is stable against every small turn, so no spiral, canting or other order lies lower.", "The remaining notes are on the crystal's structure and ground state.", "Without a U, the gap in r²SCAN of a compound with moments on an open d shell can be several times too narrow."]}, "run_times": {"this_property": ["r²SCAN single point, 15 runs (spin-polarised): from 11 s (20 atoms, 54 k-points) to 55 s (40 atoms, 3×3×3 k-mesh) on 16 vCPUs (AMD EPYC), summing to 8.0 min.", "UppASD, classical Heisenberg Monte Carlo temperature scan with the model's ground state and spin waves (2 spins and 10 couplings per cell, supercells of some thousands of spins): 23 s on 16 vCPUs (AMD EPYC).", "Together these used 2.2 vCPU-hours."]}}